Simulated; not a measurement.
{"formula": "C5H6BiCl4N", "space_group": "Cc", "property": "electronic permittivity and Born charges", "method": {"name": "HSE06 perturbation theory, with the ions held, on the structure from r²SCAN+rVV10", "program": "dft", "known_error": "In our tests of HSE06 on 19 crystals without moments, the electronic permittivity was typically 2% from the measured one, and at worst 35% too low, but no tested crystal was molecular or hydrogen-bonded."}, "notes": ["The indices and the reflectance, at normal incidence, hold well below the gap and above the vibrations, and the polarisability is by Clausius and Mossotti's relation. A single permittivity is a mean over directions, and the single index and the reflectance follow from the mean electronic permittivity. The principal indices are listed lowest first, and the birefringence is their spread.", "Tensors have x along a and y in the plane of a and b, and a Born tensor is that of the atom at its site's listed position, with a row for each direction of the field. An element's sites are numbered in the structure's order.", "The structure's stability wasn't tested in HSE06.", "The values leave out spin–orbit coupling.", "The remaining notes are on the crystal's structure and ground state.", "Without spin–orbit coupling, the gap in r²SCAN+rVV10 of a compound of Pb, Bi or Po can be far wider than the real one, as it is in PbTe and Bi₂Te₃.", "With spin–orbit coupling a gap in r²SCAN+rVV10 is usually too narrow, so it needn't be nearer the real one than the gap without."], "structure": {"cell": {"a": 12.552, "b": 13.019, "c": 7.13, "beta": 118.15}, "sites": [["N", "4a", 0.0233, 0.1662, 0.0009], ["H", "4a", 0.0621, 0.2361, 0.0076], ["H", "4a", 0.0899, 0.0829, 0.5381], ["H", "4a", 0.1804, 0.0916, 0.0551], ["H", "4a", 0.2607, 0.4292, 0.4264], ["H", "4a", 0.3659, 0.2615, 0.4535], ["H", "4a", 0.3746, 0.4076, 0.9662], ["Bi", "4a", 0.4702, 0.0855, 0.9917], ["C", "4a", 0.037, 0.014, 0.5175], ["C", "4a", 0.0888, 0.0807, 0.028], ["C", "4a", 0.353, 0.4283, 0.454], ["C", "4a", 0.4086, 0.3353, 0.4674], ["C", "4a", 0.4174, 0.4814, 0.9776], ["Cl", "4a", 0.1033, 0.4098, 0.9301], ["Cl", "4a", 0.1093, 0.2832, 0.4515], ["Cl", "4a", 0.3275, 0.0729, 0.56], ["Cl", "4a", 0.3263, 0.2183, 0.009]], "relaxed_in": "r²SCAN+rVV10", "starting_structure": "a measured one from the Crystallography Open Database"}, "values": {"electronic_permittivity": 3.16, "refractive_index": 1.78, "principal_refractive_indices": [1.712, 1.796, 1.82], "birefringence": 0.108, "reflectance_below_the_gap": 0.078, "electronic_polarisability_Å3_per_formula_unit": 25.6, "electronic_permittivity_tensor": [[3.21, 0, -0.05], [0, 3.31, 0], [-0.05, 0, 2.94]], "born_charges_e": [{"site": "N", "mean": -0.36, "tensor": [[-0.17, -0.28, 0.05], [-0.33, -0.73, 0.01], [0.03, -0.01, -0.19]]}, {"site": "H1", "mean": 0.58, "tensor": [[0.37, 0.19, -0.08], [0.25, 0.95, -0.04], [-0.11, -0.18, 0.41]]}, {"site": "H2", "mean": 0.22, "tensor": [[0.18, -0.03, 0.01], [0.01, 0.3, -0.04], [0.02, -0.04, 0.17]]}, {"site": "H3", "mean": 0.25, "tensor": [[0.41, 0.05, 0], [0.03, 0.16, 0], [-0.01, -0.06, 0.19]]}, {"site": "H4", "mean": 0.2, "tensor": [[0.25, 0.03, 0], [0, 0.15, 0], [-0.01, -0.04, 0.19]]}, {"site": "H5", "mean": 0.24, "tensor": [[0.2, 0.05, -0.03], [0.06, 0.31, -0.04], [-0.06, -0.08, 0.2]]}, {"site": "H6", "mean": 0.2, "tensor": [[0.14, 0, 0], [0.04, 0.33, -0.02], [0.01, -0.02, 0.14]]}, {"site": "Bi", "mean": 3.96, "tensor": [[3.8, 0.08, -0.65], [0.09, 3.86, 0.08], [-0.83, 0.03, 4.2]]}, {"site": "C1", "mean": -0.28, "tensor": [[-0.57, 0.42, -0.06], [0.08, -0.13, 0.04], [-0.12, 0.1, -0.15]]}, {"site": "C2", "mean": 0.21, "tensor": [[0.18, 0.42, 0.05], [-0.16, 0.34, -0.03], [0.11, 0.11, 0.12]]}, {"site": "C3", "mean": -0.24, "tensor": [[0.1, -0.34, 0.07], [0.03, -0.71, -0.02], [0.11, -0.11, -0.12]]}, {"site": "C4", "mean": 0.21, "tensor": [[-0.02, 0.14, -0.03], [-0.51, 0.5, -0.01], [-0.09, 0.06, 0.14]]}, {"site": "C5", "mean": 0.21, "tensor": [[0.33, -0.07, 0.04], [-0.09, 0.27, 0.01], [0.11, -0.03, 0.04]]}, {"site": "Cl1", "mean": -1.5, "tensor": [[-0.99, 0.47, 0.16], [0.45, -1.41, -0.17], [0.2, -0.17, -2.1]]}, {"site": "Cl2", "mean": -1.2, "tensor": [[-1.55, 0.84, 0.21], [0.88, -1.47, -0.19], [0.27, -0.19, -0.58]]}, {"site": "Cl3", "mean": -1.49, "tensor": [[-1.12, 0.51, 0.15], [0.53, -1.2, -0.36], [0.16, -0.38, -2.14]]}, {"site": "Cl4", "mean": -1.2, "tensor": [[-1.54, 0.73, 0.12], [0.89, -1.53, -0.15], [0.2, -0.14, -0.54]]}]}, "ground_state": {"method": "r²SCAN+rVV10", "program": "dft", "energy_above_hull_meV_per_atom": 131, "magnetic_order": "none"}, "run_times": {"this_property": ["HSE06 single point (34 atoms, 8 k-points): 16 s on 16 vCPUs (AMD EPYC).", "HSE06 DFPT permittivity and Born charges with their ground state (34 atoms, 8 k-points, further k-points of its own for the field's response): 2.1 min on 32 vCPUs (Intel Xeon).", "Together these used 70 vCPU-minutes."]}}